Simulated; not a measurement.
{"formula": "MgNb2O6", "space_group": "P2_1/c", "property": "refractive index and optical absorption", "method": {"name": "r²SCAN by independent particles, moved to HSE06's gap, without excitons, local fields, phonons or spin–orbit coupling", "program": "dft", "known_error": "In our tests on 54 crystals with direct gaps over 1.2 eV, it missed the refractive index measured below the gap by 3% on average, while Abbe numbers were about a quarter too high, and absorption near the edge was often only half the measured."}, "notes": ["The onsets share the error of HSE06's gap. In our tests on 35 oxides of early transition metals to which it gave over 4 eV, HSE06's gap was always wider than the measured one, mostly an edge of absorption, by 1.0 eV on average.", "The remaining notes are on the crystal's structure and ground state.", "In a wide-gap oxide of Ti, V, Nb, Ta, Mo or W, the gap in r²SCAN is typically 0 to 15% below the measured edge of absorption, by our tests."], "structure": {"cell": {"a": 5.229, "b": 4.779, "c": 9.949, "beta": 120.06}, "sites": [["Mg", "2a", 0, 0, 0], ["Nb", "4e", 0.3192, 0.0474, 0.8144], ["O", "4e", 0.0032, 0.2289, 0.1767], ["O", "4e", 0.3361, 0.1897, 0.9974], ["O", "4e", 0.3528, 0.7415, 0.6801]], "relaxed_in": "r²SCAN", "starting_structure": "a calculated one from the Alexandria database"}, "values": {"refractive_index_at_long_wavelengths": 2.14, "electronic_permittivity": 4.57, "refractive_index_at_589_nm": 2.2, "refractive_index_at_589_nm_by_polarisation": {"along b": 2.12, "at 53° from c": 2.2, "at 23° from a": 2.28}, "birefringence_at_long_wavelengths": 0.144, "birefringence_at_589_nm": 0.154, "abbe_number": 25, "onset_of_direct_absorption_at_1_per_μm_eV": 4.61, "onset_above_band_gap_eV": 0.11, "onset_of_direct_absorption_at_10_per_μm_eV": 4.89, "direct_absorption_at_589_nm_per_μm": 0, "efficiency_of_an_ideal_solar_cell_0.5_μm_thick_by_direct_absorption_percent": 0.0}, "ground_state": {"method": "r²SCAN", "program": "dft", "energy_above_hull_meV_per_atom": 81, "magnetic_order": "none"}, "notes_on_the_results": {"notes": ["Every transition is moved up by 1.04 eV, which makes the least direct gap 4.50 eV, as in HSE06. That is also its band gap.", "The transition across r²SCAN's least direct gap, at Γ, is forbidden or nearly so: its Kane energy 2|p|²/m is under 0.01 eV. The first transition at that point whose mean Kane energy is 1 eV or more lies 0.84 eV higher.", "Some polarisation reaches 1 per μm at 4.57 eV, and at 4.79 eV all of them do, a spread of 0.22 eV. The first polarisation lies along b and the last at 49° from a, 90° apart.", "Up to 12 eV, the mean ε₂, smoothed by 0.1 eV, has peaks of 7.6 at 6.1 eV and 5.9 at 10.1 eV.", "The remaining notes are on the crystal's structure and ground state.", "The crystal lies 81 meV per atom above another structure of this formula, a measured one (COD 9012222) in space group Pbcn."]}, "run_times": {"this_property": ["HSE06 single point with band energies (18 atoms, 24 k-points, bands at 4 k-points): 14 s on 16 vCPUs (AMD EPYC).", "r²SCAN single point with independent-particle optics (18 atoms, 72 k-points, 142 bands, k·p interpolation between the k-points): 1.8 min on 4 vCPUs (AMD EPYC).", "r²SCAN single point with independent-particle optics (18 atoms, 72 k-points, 1 k-point for the optics, 48 empty bands): 27 s on 4 vCPUs (AMD EPYC).", "Together these used 13 vCPU-minutes."]}}